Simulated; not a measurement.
{"formula": "Bi2O2S", "space_group": "C2/c", "property": "Bader charges", "method": {"name": "r²SCAN, with Bader's analysis of the density", "program": "our DFT code", "known_error": "In our tests on over 100 crystals, our DFT code's and VASP's mean charges of an element differed by 0.01 e in the median, and by about 0.3 e at most, in perchlorates, where our DFT code's match a calculation with all the electrons."}, "notes": ["A Bader charge is not an oxidation state: in a salt it's usually smaller, and in an alloy it also counts how the atoms share the space.", "Our own script averages the atoms' charges, and gives any maximum of the density on a bond between two like atoms of a non-metal or metalloid to those atoms.", "The values leave out spin–orbit coupling.", "The remaining notes are on the crystal's structure and ground state.", "Without spin–orbit coupling, the gap in r²SCAN of a compound of Pb, Bi or Po can be far wider than the real one, as it is in PbTe and Bi₂Te₃.", "With spin–orbit coupling a gap in r²SCAN is usually too narrow, so it needn't be nearer the real one than the gap without."], "caution": "The crystal's structure or ground state is in some doubt; see the notes after the results.", "structure": {"cell": {"a": 9.629, "b": 7.86, "c": 6.748, "beta": 127.72}, "sites": [["Bi", "8f", 0.1547, 0.1537, 0.1722], ["O", "8f", 0.1282, 0.091, 0.5052], ["S", "4e", 0, 0.6383, 0.25]], "relaxed_in": "r²SCAN", "starting_structure": "a calculated one from the Alexandria database"}, "values": {"mean_charges_e": {"Bi": 1.76, "O": -1.25, "S": -1.02}, "mean_basin_volumes_Å3": {"Bi": 21.0, "O": 14.3, "S": 30.4}}, "ground_state": {"method": "r²SCAN", "program": "our DFT code", "energy_above_hull_meV_per_atom": 124, "magnetic_order": "none"}, "notes_on_the_results": {"notes": ["The remaining notes are on the crystal's structure and ground state.", "The crystal lies 124 meV per atom above another structure of this formula, one from the Materials Project in space group Pnnm."]}, "run_times": {"this_property": ["Our DFT code, r²SCAN single point with Bader charges (10 atoms, 200 k-points): 15 s on 4 vCPUs (AMD EPYC)."]}}